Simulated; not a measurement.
{"formula": "CuInZrS3", "space_group": "Cmcm", "property": "spin–orbit splittings at the band edges", "method": {"name": "r²SCAN with spin–orbit coupling", "program": "dft", "known_error": "In our tests on 11 semiconductors with no atom heavier than tellurium, r²SCAN's split-off energies were typically 5% under the measured ones (in Carrier and Wei, arXiv:cond-mat/0403409), while its gaps are usually too narrow, and its spin splittings have had only one test against measurement (Sakano et al., arXiv:1205.3005)."}, "notes": ["The bands, and so the gap, were made self-consistent with spin–orbit coupling, with no atom moved.", "The crystal has an inversion, which with time reversal keeps every level twofold, so no band's spins are split.", "The remaining notes are on the crystal's structure and ground state.", "r²SCAN puts Cu's and Ag's filled d levels too high, so such a compound's gap is typically 0.6 to 1.1 eV too narrow, and can close."], "values": {"r²SCAN_gap_without_the_coupling_eV": 0.69, "r²SCAN_gap_with_the_coupling_eV": 0.69, "valence_top_at": "Γ", "conduction_bottom_at": "Γ", "valence_spin_splitting_meV": 0, "valence_spin_splitting_coefficient_α_eV_Å": 0, "conduction_spin_splitting_meV": 0, "conduction_spin_splitting_coefficient_α_eV_Å": 0}, "structure": {"cell": {"a": 3.707, "b": 13.98, "c": 9.779}, "sites": [["Cu", "4c", 0, 0.4616, 0.25], ["In", "4c", 0, 0.74, 0.25], ["Zr", "4a", 0, 0, 0], ["S", "4c", 0, 0.0631, 0.25], ["S", "8f", 0, 0.3756, 0.0522]], "relaxed_in": "r²SCAN", "starting_structure": "a calculated one from the Alexandria database"}, "ground_state": {"method": "r²SCAN", "program": "dft", "energy_above_hull_meV_per_atom": 25, "magnetic_order": "none"}, "notes_on_the_results": {"notes": ["Without the coupling, neither edge is a threefold level that lies clear of the other bands, so no split-off energy is given."]}, "run_times": {"this_property": ["r²SCAN+SOC single point with band energies (12 atoms, 81 k-points, with a search for the band edges over many further k-points): 16 s on 16 vCPUs (AMD EPYC)."]}}